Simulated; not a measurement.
{"formula": "ZrFe4Zn", "space_group": "F-43m", "property": "magnetocrystalline anisotropy and orbital moments", "method": {"name": "r²SCAN with spin–orbit coupling, by second variation with a local stand-in for r²SCAN's exchange–correlation kernel in the spins' response", "program": "dft", "known_error": "We haven't tested its orbital moments against measurements."}, "notes": ["Orbital moments are means over a site's atoms, within atomic spheres, in second variation, and positive where parallel to the atom's spin.", "The finest k-mesh has 512 points, with 57 empty bands and a smearing of 0.1 eV.", "The remaining notes are on the crystal's structure and ground state.", "r²SCAN puts the magnetic metals Cr, Fe and Co too low in energy beside many of their compounds, so one that has been made can seem unstable, most of all where that element is among its competing phases.", "r²SCAN can give a metal moments that are too large, or that the real one lacks, and can choose the wrong order."], "structure": {"cell": {"a": 6.912}, "sites": [["Zr", "4a", 0, 0, 0], ["Fe", "16e", 0.6254, 0.6254, 0.6254], ["Zn", "4c", 0.25, 0.25, 0.25]], "relaxed_in": "r²SCAN", "starting_structure": "a calculated one from the Open Quantum Materials Database"}, "values": {"anisotropy_constant_MJ_per_m3": null, "spin_magnetisation_T": 1.17, "orbital_moments_μB": {"spins along a": {"Zr": -0.02, "Fe": 0.044}}}, "ground_state": {"method": "r²SCAN", "program": "dft", "energy_above_hull_meV_per_atom": 93, "magnetic_order": "ferrimagnetic"}, "notes_on_the_results": {"notes": ["Spin–orbit coupling is added to the collinear state by second variation. In r²SCAN the spin moments within atomic spheres are Zr −0.65, Fe 2.49, Zn −0.13 μB.", "The crystal and its order are cubic, so to second order in the coupling no direction is favoured. The fourth-order constant that is left isn't calculated. In a metal it is usually some hundredths of a MJ/m³, but can be much more where an atom has a large orbital moment."]}, "run_times": {"this_property": ["r²SCAN single point with force-theorem magnetic anisotropy (6 atoms, 8×8×8 k-mesh, spin-polarised): 46 s on 4 vCPUs (AMD EPYC)."]}}